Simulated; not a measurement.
{"formula": "SrLaAuSe2S", "space_group": "Cmcm", "property": "Bader charges", "method": {"name": "r²SCAN+rVV10, with Bader's analysis of the density", "program": "our DFT code", "known_error": "In our tests on over 100 crystals, our DFT code's and VASP's mean charges of an element differed by 0.01 e in the median, and by about 0.3 e at most, in perchlorates, where our DFT code's match a calculation with all the electrons."}, "notes": ["A Bader charge is not an oxidation state: in a salt it's usually smaller, and in an alloy it also counts how the atoms share the space.", "Our own script averages the atoms' charges, and gives any maximum of the density on a bond between two like atoms of a non-metal or metalloid to those atoms.", "The values leave out spin–orbit coupling.", "The remaining notes are on the crystal's structure and ground state.", "The gap in r²SCAN+rVV10 is typically 20 to 30% too narrow, by our tests."], "values": {"mean_charges_e": {"Sr": 1.54, "La": 1.83, "Au": -0.19, "Se": -1.06, "S": -1.07}, "mean_basin_volumes_Å3": {"Sr": 19.4, "La": 20.7, "Au": 23.6, "Se": 32.2, "S": 25.7}}, "structure": {"cell": {"a": 4.209, "b": 13.619, "c": 10.739}, "sites": [["Sr", "4c", 0, 0.2572, 0.25], ["La", "4a", 0, 0, 0], ["Au", "4c", 0, 0.5266, 0.25], ["Se", "8f", 0, 0.3492, 0.5653], ["S", "4c", 0, 0.9156, 0.25]], "relaxed_in": "r²SCAN+rVV10", "starting_structure": "a calculated one from the Open Quantum Materials Database"}, "ground_state": {"method": "r²SCAN+rVV10", "program": "our DFT code", "energy_above_hull_meV_per_atom": 78, "magnetic_order": "none"}, "run_times": {"this_property": ["Our DFT code, r²SCAN+rVV10 single point with Bader charges (12 atoms, 144 k-points): 34 s on 4 vCPUs (AMD EPYC)."]}}